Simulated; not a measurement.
{"formula": "CuSe2", "space_group": "Pa-3", "property": "vacancy", "of": {"defect": "Cu vacancy", "charge": 0}, "method": {"name": "r²SCAN supercell, relaxed in a fixed cell", "program": "dft", "known_error": "In 25 pure metals the vacancy's energy was 0.3 eV from the measured one on average and up to 1.1 eV off; no alloy or metallic compound was checked, and of magnetic compounds only two oxides, whose O vacancies were 0.3 and 0.9 eV too high."}, "notes": ["It is in a supercell of 48 atoms that repeats every 10.6 Å.", "In the compound the chemical potential of Cu is at most its element's, and wherever it is lower, the vacancy costs less by as much.", "The remaining notes are on the crystal's structure and ground state.", "The measured crystal that matches it was made under high pressure, and may be only metastable at normal pressure.", "A real form can lie above another if it is made at high pressure or temperature. DFT can also misrank two forms, as r²SCAN puts rutile above anatase, and hcp Co above bcc."], "caution": "The crystal's structure or ground state is in some doubt; see the notes after the results.", "values": {"formation_energy_with_its_atom_put_in_its_element_eV": 0.89, "the_same_with_no_atom_moved_eV": 1.0, "element_as": "fcc Cu (space group Fm-3m)", "change_of_net_moment_muB": 0.0}, "structure": {"cell": {"a": 6.132}, "sites": [["Cu", "4a", 0, 0, 0], ["Se", "8c", 0.3901, 0.3901, 0.3901]], "relaxed_in": "r²SCAN", "starting_structure": "a measured one from the Crystallography Open Database"}, "ground_state": {"method": "r²SCAN", "program": "dft", "energy_above_hull_meV_per_atom": 9, "magnetic_order": "none"}, "notes_on_the_results": {"notes": ["Relaxing moves the nearest atoms: 6 Se by 0.06 Å outwards.", "A learned potential (PET-OMat) gave DFT its first guess, and found no other low minimum by pushing the atoms around this vacancy.", "The remaining notes are on the crystal's structure and ground state.", "Another structure of this formula, a measured one (COD 4105298) in space group Pnnm, lies 6 meV per atom below the crystal."]}, "run_times": {"this_property": ["The learned potential PET-OMat, relaxations of a supercell with a vacancy (47 atoms, 1 defect position): 33 s on 16 vCPUs (AMD EPYC).", "r²SCAN relaxation in a fixed cell, 2 runs (3×3×3 k-mesh): 39 s (48 atoms, 4 steps) and 73 s (47 atoms, 5 steps) on 16 vCPUs (Intel Xeon).", "r²SCAN single point, 4 runs (47 atoms): from 10 s (3×3×3 k-mesh) to 60 s (6×6×6 k-mesh) on 16 vCPUs, summing to 2.3 min.", "r²SCAN single point, 2 runs (12 atoms): 13 s (108 k-points) and 42 s (864 k-points) on 4 vCPUs (Intel Xeon).", "Together these used 79 vCPU-minutes.", "Its runs, timed or not, include those on the perfect crystal, but not any shared ones behind its element's energy."]}}